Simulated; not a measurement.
{"formula": "YGe2", "space_group": "Cmmm", "property": "phonon-limited electrical resistivity", "method": {"name": "Harmonic phonons and their coupling to the electrons by linear response in r²SCAN, without spin–orbit coupling, and then the Boltzmann equation, whose result our own script scales to the converged plasma energy", "program": "dft", "known_error": "In our tests it gave 0.35 to 1.6 times the measured resistivities of 37 compounds, and typically 0.85 times."}, "notes": ["The mesh of phonons stands for a supercell 12 Å wide. The electrons' smearing of 0.4 eV, with which the phonons were calculated, can hide a weak charge-density wave. For the sums over the Fermi surface, the phonons and their coupling were interpolated onto a much denser mesh.", "The resistivity that is given without an axis is the inverse of the conductivity's mean over directions, the mean free path is a mean too, and the plasma energy a root mean square.", "In our tests on 20 superconductors, λ in r²SCAN was typically 1.5 times the value inferred from experiment."], "caution": "Some of these results are doubtful; see the notes after them.", "structure": {"cell": {"a": 4.058, "b": 31.91, "c": 3.956}, "sites": [["Y", "4i", 0, 0.4298, 0], ["Y", "4j", 0, 0.3125, 0.5], ["Ge", "2a", 0, 0, 0], ["Ge", "2c", 0.5, 0, 0.5], ["Ge", "4i", 0, 0.1479, 0], ["Ge", "4i", 0, 0.2271, 0], ["Ge", "4j", 0, 0.0995, 0.5]], "relaxed_in": "r²SCAN", "starting_structure": "a calculated one from the Materials Cloud three-dimensional crystals database, as copied in the data set Massive Atomic Diversity"}, "values": {"resistivity_300K_microohm_cm": 57, "resistivity_by_axis_300K_microohm_cm": {"a": 55, "b": 87, "c": 43}, "resistivity_rise_300K_percent_per_K": 0.35, "resistivity_77K_microohm_cm": 12, "resistivity_of_8nm_wire_along_best_of_three_axes_300K_microohm_cm": 64, "current_weighted_mean_free_path_300K_nm": 4.9, "drude_lifetime_300K_fs": 6.5, "electronic_thermal_conductivity_by_wiedemann_franz_300K_W_per_m_K": 13, "plasma_energy_eV": 3.6, "plasma_energy_by_axis_eV": {"a": 3.8, "b": 2.9, "c": 4.1}, "root_mean_square_fermi_speed_1e6_m_per_s": 0.63, "states_of_both_spins_at_fermi_level_per_eV_per_atom": 0.27, "electron_phonon_coupling_lambda": 0.6, "transport_electron_phonon_coupling": 0.66, "phonon_energy_below_which_half_of_the_transport_coupling_lies_meV": 9.8, "phonon_energy_below_which_half_of_the_resistivity_at_77K_lies_meV": 8.7}, "measured": ["Measured on YGe2 (phase not stated): resistivity 98 μΩ cm (298 K)."], "ground_state": {"method": "r²SCAN", "program": "dft", "energy_above_hull_meV_per_atom": 75, "magnetic_order": "none"}, "notes_on_the_results": {"notes": ["In μΩ cm, the resistivity is 1207 times the transport coupling, λ_tr, over the square of the plasma energy in eV, times 0.98 for how fully 300 K excites the phonons, and times 0.97 for the rest: the current favours the states that scatter least, and the bands change within kT of the Fermi level. The rise with temperature and the value at 77 K are by Ziman's formula, which at 77 K lay 10 to 80% above the full Boltzmann equation in our tests.", "The wire is a square one along c, the best of three directions at right angles, whose walls scatter every electron diffusely. Wires in other directions may differ: in our two tests on cubic metals, they gave up to 7% more in NiAl, and about twice as much in ReO₃.", "The mean free path isn't scaled to the converged plasma energy, and its convergence with the mesh for the Fermi surface wasn't checked. With an eighth of the points on the mesh for the Fermi surface, the resistivity comes out 2% higher, and changes by up to 4% along single directions, and the wire's differs by 4%. The full mesh's density of states is within 3% of the converged one. The phonons' own mesh wasn't refined. The phonons were calculated directly at none of the wavevectors that would double the primitive cell, so an instability there could be missed.", "The remaining notes are on the crystal's structure and ground state.", "Another structure of this formula, one built by analogy with a form of TmGe₂, in space group Cmcm, lies 42 meV per atom below the crystal."]}, "run_times": {"this_property": ["r²SCAN single point, 2 runs (12 atoms): 10 s (42 k-points) and 38 s (336 k-points) on 4 vCPUs (AMD EPYC).", "r²SCAN relaxation (12 atoms, 160 k-points, 3 steps): 11 s on 16 vCPUs (AMD EPYC).", "r²SCAN DFPT electron–phonon coupling with its ground state, Boltzmann resistivity and Eliashberg equations (12 atoms, 243 k-points, 9-point q-mesh, 4,608-point fine k- and q-mesh): 3.8 h on 60 vCPUs (Intel Xeon).", "Together these used 225 vCPU-hours."]}}